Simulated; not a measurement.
{"material": "amorphous SiO₂/largely crystalline HfO₂ with an oxide layer of W", "family": "dipole layers between amorphous silica and largely crystalline hafnia", "design": {"dopant": "W", "codopant": null, "share": 50}, "added_cations_1e14_per_cm2": {"W": 7.26}, "method": "Learned potentials made this structure. NEP89 quenched the two films, and PET-MAD relaxed them, and then, with every mass set to 25 u, melted the middle of the stack at 5000 K, held it at 3200 K for 4.5 ps, cooled it to 1400 K in 9 ps and then to 100 K, and relaxed it. r²SCAN at 500 eV (PAW, Γ point, dipole correction) then relaxed it for up to 12 steps, towards 0.12 eV/Å. Atoms tagged 0 stayed where the potentials put them, and those tagged 2 moved as one body. The undoped stacks' and crystalline oxides' values were calculated beforehand in the DFT code, with the same PAW files. A threshold shift is the vacuum step of a blank, which is the same stack with a layer of HfO₂, less this stack's.", "check_against_measurements": "This method missed its check: for six elements, differences between mean shifts were 0.32 V off, where 0.25 was allowed and predicting no change gives 0.44. That supports a large change's direction, and not its size. The other quantities are unchecked. No measured shift was compared for W.", "limits": "There is no silicon channel, gate metal or fixed charge, and the layer was put at the interface by hand. The potentials have no explicit long-range electrostatics. PET-MAD's energies favour large dipoles more than r²SCAN's do, so it probably exaggerates differences between layers. The slab's free faces can set its gap. The melt's height is fixed by an assumed volume for each oxide, which the added thickness mostly repeats.", "note": "This is one small glass. Its step scatters from glass to glass by 0.6 to 1.2 V, depending on the layer, so only the mean of many is a prediction. A state's shares are as the DFT code divides it among the atoms, and another division would give other shares.", "zero_of_the_shifts": "The blank only adds HfO₂ to HfO₂, which should shift nothing, yet its vacuum step lies 0.26 ± 0.05 V from that of the stack with no layer, for an unknown cause. So the zero of these shifts is unsure by about that much, and those from the blank were mostly more negative than the measured ones. This layer's mean shift is negative from the blank and positive from the stack with no layer, so the calculation doesn't show which way it moves a threshold.", "threshold_shift_of_all_cells_V": {"mean": -0.239, "standard_error": 0.08, "cells": 127, "mean_from_the_stack_with_no_layer": 0.022}, "r2SCAN": {"vacuum_step_hafnia_less_silica_eV": -1.066, "slab_gap_eV": 2.644, "highest_filled_state_shares": {"O": 0.95, "Si": 0.0, "Hf": 0.05, "W": 0.0}, "lowest_empty_state_shares": {"O": 0.36, "Si": 0.01, "Hf": 0.0, "W": 0.62}, "threshold_shift_V": -0.594, "largest_force_left_eV_per_angstrom": 0.162, "dopants": {"W": {"effective_coordination_number": 4.3, "oxygen_bond_angstrom": 1.819, "share_of_its_oxygens_on_Si": 0.21, "share_of_its_oxygens_on_Hf": 0.21}}, "Si_O_Si_bridges": 45, "oxygens_on_one_Si": 6, "O_O_bonds": 0}, "structure_from_the_learned_potentials": {"cell_angstrom": [10.5, 10.5, 31.0], "elements": "O O O O O O Si O O O O Si O Si O O O O O O Si Si O O O Si O O Si Si O O Si O O O Si Si O O O Si O Si O Si O O O O O Si Si Si O O Si Si O Si O Si O Si O O O Si O O O Si O Hf Hf O O Hf O Hf Hf O O Hf O O Hf O O O O O Hf Hf Hf O O O O O O Hf O Hf O O O Hf O Hf O Hf Hf Hf O O Hf O O O O O O Hf O O O O O O O O Hf O O O Hf Hf O O Hf Hf O O W O O O O O O O O W O O O W O W O O O O O O W O W O O O W O W O", "tags": "01110010100100101010101110010100001011001011010001100111001001001101110112221122112222222111111122212222122211122111112121111222112112212122211111111111111111111111111111111111", "positions_angstrom": [[5.513, 0.102, 5.67], [9.792, 0.72, 10.063], [10.432, 6.442, 12.219], [6.277, 6.98, 10.369], [1.048, 9.253, 6.433], [4.401, 6.578, 8.558], [4.348, 3.316, 9.786], [0.268, 1.223, 5.629], [6.044, 0.901, 12.836], [9.171, 1.807, 7.615], [7.974, 6.078, 5.501], [6.559, 2.038, 13.888], [6.774, 4.021, 6.479], [9.333, 6.546, 8.242], [0.586, 10.224, 15.239], [2.059, 8.61, 8.747], [8.27, 10.451, 12.063], [5.366, 3.629, 8.56], [9.319, 6.496, 9.841], [2.837, 3.448, 9.12], [5.159, 7.661, 9.454], [8.251, 4.642, 6.279], [4.863, 4.31, 10.973], [8.075, 7.13, 12.186], [6.479, 3.452, 13.05], [6.03, 10.327, 8.684], [4.247, 4.987, 6.516], [6.39, 0.081, 10.246], [10.263, 1.562, 8.767], [2.588, 8.778, 10.234], [8.074, 7.434, 7.688], [4.642, 2.486, 6.262], [9.298, 1.867, 5.995], [9.106, 3.44, 5.557], [3.034, 0.88, 12.828], [2.879, 0.58, 6.169], [6.673, 10.295, 11.846], [1.444, 6.236, 11.734], [4.71, 0.629, 8.143], [7.489, 8.835, 5.574], [2.384, 10.334, 10.604], [4.408, 0.924, 6.553], [7.377, 10.15, 20.019], [2.899, 1.234, 11.252], [7.22, 0.104, 7.63], [5.328, 4.487, 12.529], [5.75, 8.758, 8.447], [9.016, 5.047, 7.668], [2.831, 7.26, 6.613], [1.747, 2.376, 11.206], [9.835, 8.741, 10.93], [1.318, 0.357, 6.549], [1.547, 7.996, 7.34], [1.516, 3.515, 10.068], [4.031, 4.123, 13.424], [1.473, 4.994, 10.703], [7.268, 7.373, 6.254], [4.265, 6.544, 6.936], [6.135, 8.814, 12.27], [5.257, 3.793, 6.948], [1.049, 0.831, 8.086], [6.499, 7.257, 11.955], [5.643, 7.14, 6.294], [7.098, 10.354, 6.018], [4.228, 1.856, 10.555], [4.15, 8.46, 10.417], [0.276, 7.023, 7.622], [9.704, 10.282, 11.374], [9.311, 5.919, 16.848], [0.204, 3.062, 9.261], [8.124, 0.929, 5.357], [9.387, 7.222, 11.282], [9.056, 2.136, 21.669], [0.32, 1.94, 25.213], [0.32, 7.194, 25.211], [5.573, 3.093, 25.634], [6.263, 9.408, 15.368], [5.582, 3.504, 20.329], [9.074, 8.344, 25.635], [9.071, 9.779, 24.107], [0.321, 1.118, 21.53], [9.035, 10.12, 22.015], [2.065, 8.342, 25.637], [7.32, 7.196, 25.216], [7.32, 0.69, 23.626], [3.819, 0.69, 23.624], [2.07, 4.528, 24.114], [5.571, 8.344, 25.643], [9.071, 5.902, 25.584], [5.598, 4.809, 22.016], [5.538, 2.087, 21.823], [2.148, 2.052, 21.745], [5.748, 8.892, 20.191], [1.963, 8.924, 20.253], [7.324, 0.998, 21.535], [9.06, 8.289, 18.259], [7.324, 3.416, 23.819], [3.82, 5.941, 23.629], [0.323, 5.933, 23.631], [7.378, 7.639, 20.136], [0.322, 3.407, 23.822], [3.82, 7.192, 25.215], [5.567, 0.652, 25.581], [2.069, 9.777, 24.106], [3.875, 2.24, 19.943], [0.32, 8.657, 23.812], [2.073, 5.9, 25.585], [5.572, 4.533, 24.11], [3.037, 7.32, 19.242], [3.856, 0.859, 21.497], [3.848, 9.836, 20.045], [5.57, 9.781, 24.112], [9.074, 4.531, 24.113], [7.295, 6.168, 21.502], [5.321, 7.321, 21.413], [9.082, 7.379, 21.866], [2.269, 3.456, 20.214], [5.622, 10.046, 21.941], [2.068, 3.089, 25.642], [2.614, 2.05, 17.371], [3.821, 3.415, 23.825], [2.097, 10.052, 21.961], [2.1, 7.378, 21.669], [3.727, 6.156, 21.535], [3.632, 3.852, 15.843], [9.069, 0.65, 25.579], [3.821, 8.664, 23.826], [0.32, 0.683, 23.628], [9.102, 4.819, 21.912], [7.222, 4.832, 20.019], [7.319, 5.942, 23.631], [5.478, 2.112, 15.161], [9.04, 8.862, 20.386], [9.071, 3.092, 25.639], [5.568, 5.902, 25.584], [4.683, 0.529, 17.115], [7.321, 1.946, 25.209], [0.211, 6.237, 21.505], [7.319, 8.664, 23.825], [2.069, 0.647, 25.578], [3.819, 1.942, 25.21], [8.918, 3.544, 20.115], [9.99, 5.439, 19.556], [0.28, 10.209, 20.116], [6.215, 10.098, 16.922], [7.228, 2.338, 19.99], [1.527, 10.105, 17.843], [0.288, 7.704, 20.035], [0.384, 2.73, 20.03], [4.462, 6.005, 17.381], [2.73, 0.749, 15.266], [1.909, 4.791, 21.783], [0.359, 0.089, 12.509], [10.009, 6.77, 18.141], [5.314, 3.159, 17.87], [5.938, 8.798, 18.109], [7.542, 0.862, 17.112], [2.611, 4.815, 14.463], [1.306, 3.733, 14.375], [4.37, 2.426, 16.623], [3.939, 4.795, 20.107], [10.436, 1.944, 16.36], [8.832, 2.96, 18.122], [2.074, 4.679, 18.396], [1.862, 7.633, 11.08], [1.135, 7.276, 17.507], [1.736, 10.358, 13.762], [2.35, 6.006, 15.826], [2.807, 6.182, 17.774], [7.94, 1.659, 14.634], [2.312, 8.783, 13.611], [5.741, 6.059, 12.747], [8.596, 2.388, 16.434], [2.338, 5.992, 13.045], [1.411, 0.814, 16.618], [8.059, 3.879, 15.833]]}, "structure_after_r2SCAN": {"cell_angstrom": [10.5, 10.5, 31.0], "elements": "O O O O O O Si O O O O Si O Si O O O O O O Si Si O O O Si O O Si Si O O Si O O O Si Si O O O Si O Si O Si O O O O O Si Si Si O O Si Si O Si O Si O Si O O O Si O O O Si O Hf Hf O O Hf O Hf Hf O O Hf O O Hf O O O O O Hf Hf Hf O O O O O O Hf O Hf O O O Hf O Hf O Hf Hf Hf O O Hf O O O O O O Hf O O O O O O O O Hf O O O Hf Hf O O Hf Hf O O W O O O O O O O O W O O O W O W O O O O O O W O W O O O W O W O", "tags": "01110010100100101010101110010100001011001011010001100111001001001101110112221122112222222111111122212222122211122111112121111222112112212122211111111111111111111111111111111111", "positions_angstrom": [[5.513, 0.102, 5.67], [9.749, 0.684, 10.021], [10.408, 6.465, 12.203], [6.245, 6.974, 10.381], [1.048, 9.253, 6.433], [4.401, 6.578, 8.558], [4.338, 3.346, 9.793], [0.268, 1.223, 5.629], [5.838, 0.838, 12.805], [9.171, 1.807, 7.615], [7.974, 6.078, 5.501], [6.161, 1.993, 13.912], [6.774, 4.021, 6.479], [9.333, 6.546, 8.242], [0.273, 10.22, 15.094], [2.059, 8.61, 8.747], [8.198, 10.594, 12.085], [5.366, 3.629, 8.56], [9.31, 6.462, 9.837], [2.837, 3.448, 9.12], [5.146, 7.667, 9.457], [8.251, 4.642, 6.279], [4.732, 4.37, 10.997], [8.008, 6.943, 12.204], [6.197, 3.414, 13.09], [6.03, 10.327, 8.684], [4.247, 4.987, 6.516], [6.363, 0.068, 10.247], [10.263, 1.562, 8.767], [2.58, 8.837, 10.226], [8.074, 7.434, 7.688], [4.642, 2.486, 6.262], [9.298, 1.867, 5.995], [9.106, 3.44, 5.557], [2.954, 0.903, 12.84], [2.879, 0.58, 6.169], [6.618, 10.304, 11.854], [1.422, 6.332, 11.703], [4.71, 0.629, 8.143], [7.489, 8.835, 5.574], [2.427, 10.402, 10.558], [4.408, 0.924, 6.553], [6.522, 10.124, 20.006], [2.904, 1.285, 11.265], [7.22, 0.104, 7.63], [5.124, 4.528, 12.581], [5.75, 8.758, 8.447], [9.016, 5.047, 7.668], [2.831, 7.26, 6.613], [1.764, 2.442, 11.231], [9.571, 8.724, 10.94], [1.318, 0.357, 6.549], [1.547, 7.996, 7.34], [1.52, 3.561, 10.076], [3.822, 4.232, 13.493], [1.498, 5.066, 10.682], [7.268, 7.373, 6.254], [4.265, 6.544, 6.936], [6.188, 8.791, 12.278], [5.257, 3.793, 6.948], [1.049, 0.831, 8.086], [6.449, 7.214, 11.976], [5.643, 7.14, 6.294], [7.098, 10.354, 6.018], [4.245, 1.895, 10.583], [4.123, 8.446, 10.428], [0.276, 7.023, 7.622], [9.583, 10.278, 11.346], [8.351, 5.794, 16.936], [0.209, 3.056, 9.287], [8.124, 0.929, 5.357], [9.296, 7.168, 11.29], [8.228, 2.106, 21.731], [-0.518, 1.93, 25.245], [-0.517, 7.185, 25.243], [4.735, 3.083, 25.666], [5.878, 9.117, 15.492], [4.766, 3.471, 20.371], [8.236, 8.334, 25.668], [8.234, 9.77, 24.139], [-0.489, 1.096, 21.567], [8.191, 10.091, 22.024], [1.228, 8.332, 25.669], [6.482, 7.186, 25.248], [6.482, 0.68, 23.658], [2.982, 0.68, 23.656], [1.233, 4.519, 24.146], [4.733, 8.334, 25.676], [8.233, 5.892, 25.616], [4.776, 4.786, 22.048], [4.718, 2.063, 21.856], [1.348, 2.035, 21.796], [4.9, 8.854, 20.235], [1.133, 8.914, 20.235], [6.502, 0.961, 21.557], [8.217, 8.245, 18.252], [6.486, 3.407, 23.852], [2.983, 5.932, 23.661], [-0.514, 5.923, 23.664], [6.55, 7.621, 20.196], [-0.516, 3.397, 23.854], [2.982, 7.182, 25.248], [4.73, 0.642, 25.613], [1.232, 9.767, 24.138], [3.06, 2.224, 19.978], [-0.517, 8.647, 23.845], [1.235, 5.89, 25.618], [4.734, 4.523, 24.142], [2.229, 7.351, 19.136], [3.028, 0.838, 21.525], [3.019, 9.823, 20.064], [4.732, 9.771, 24.144], [8.236, 4.521, 24.145], [6.473, 6.142, 21.537], [4.479, 7.293, 21.447], [8.286, 7.368, 21.876], [1.46, 3.438, 20.259], [4.794, 10.022, 21.971], [1.231, 3.079, 25.674], [2.01, 1.906, 17.408], [2.983, 3.405, 23.857], [1.256, 10.03, 21.973], [1.295, 7.359, 21.626], [2.904, 6.118, 21.6], [3.006, 3.742, 15.787], [8.232, 0.64, 25.612], [2.984, 8.654, 23.859], [-0.518, 0.673, 23.66], [8.272, 4.81, 21.955], [6.403, 4.809, 20.059], [6.482, 5.933, 23.664], [4.929, 2.026, 15.033], [8.218, 8.838, 20.383], [8.233, 3.082, 25.671], [4.731, 5.892, 25.616], [4.107, 0.301, 16.879], [6.483, 1.936, 25.241], [-0.607, 6.23, 21.517], [6.482, 8.654, 23.857], [1.231, 0.638, 25.61], [2.982, 1.932, 25.242], [8.111, 3.513, 20.2], [9.173, 5.405, 19.608], [-0.541, 10.2, 20.128], [5.63, 9.863, 16.996], [6.419, 2.32, 20.025], [0.703, 10.081, 17.797], [-0.533, 7.68, 20.005], [-0.418, 2.718, 20.14], [3.749, 5.733, 17.618], [2.217, 1.024, 15.238], [1.086, 4.78, 21.834], [0.315, 0.017, 12.405], [9.146, 6.689, 18.145], [4.582, 2.874, 17.801], [5.092, 8.626, 18.161], [6.884, 0.736, 17.229], [2.318, 4.942, 14.416], [0.93, 4.041, 14.059], [3.715, 2.232, 16.46], [3.111, 4.775, 20.164], [9.776, 1.884, 16.392], [8.238, 2.822, 18.252], [1.276, 4.626, 18.413], [1.756, 7.776, 11.093], [0.256, 7.041, 17.43], [1.612, 10.423, 13.745], [1.945, 6.105, 15.787], [2.089, 6.095, 17.785], [7.509, 1.615, 14.724], [2.321, 8.893, 13.796], [5.606, 6.08, 12.772], [7.841, 2.264, 16.599], [2.34, 6.18, 13.013], [0.74, 0.808, 16.583], [6.963, 3.646, 16.168]]}, "run_times": ["melt and quench of 2 cells with the learned potential PET-MAD, 64 runs (176 atoms): 2,266 to 5,828 s each on 4 vCPUs (AMD EPYC, Intel Xeon).", "r²SCAN relaxation, 126 runs (176 atoms): 113 to 816 s each on 16 vCPUs (AMD EPYC, Intel Xeon).", "HSE06 single point, 4 runs (176 atoms): 574 to 992 s each on 16 vCPUs (AMD EPYC, Intel Xeon).", "r²SCAN relaxation (176 atoms): 554 s on 16 vCPUs (AMD EPYC)."]}